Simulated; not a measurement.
{"formula": "Y2Mo3O12", "space_group": "Pba2", "property": "refractive index and optical absorption", "method": {"name": "r²SCAN by independent particles, moved to HSE06's gap, without excitons, local fields, phonons or spin–orbit coupling", "program": "dft", "known_error": "In our tests on 54 crystals with direct gaps over 1.2 eV, it missed the refractive index measured below the gap by 3% on average, while Abbe numbers were about a quarter too high, and absorption near the edge was often only half the measured."}, "notes": ["The onsets share the error of HSE06's gap. In our tests on 35 oxides of early transition metals to which it gave over 4 eV, HSE06's gap was always wider than the measured one, mostly an edge of absorption, by 1.0 eV on average.", "The remaining notes are on the crystal's structure and ground state.", "A real form can lie above another if it is made at high pressure or temperature. DFT can also misrank two forms, as r²SCAN puts rutile above anatase, and hcp Co above bcc.", "In a wide-gap oxide of Ti, V, Nb, Ta, Mo or W, the gap in r²SCAN is typically 0 to 15% below the measured edge of absorption, by our tests."], "caution": "The crystal's structure or ground state is in some doubt; see the notes after the results.", "structure": {"cell": {"a": 10.319, "b": 10.353, "c": 10.601}, "sites": [["Y", "4c", 0.0067, 0.1876, 0], ["Y", "4c", 0.1878, 0.5038, 0.4744], ["Mo", "4c", 0.0026, 0.7937, 0.38], ["Mo", "4c", 0.205, 0.5119, 0.0936], ["Mo", "4c", 0.2422, 0.7563, 0.7368], ["O", "4c", 0.0065, 0.3726, 0.4284], ["O", "4c", 0.0224, 0.1951, 0.2166], ["O", "4c", 0.1188, 0.1168, 0.4566], ["O", "4c", 0.1141, 0.3854, 0.0278], ["O", "4c", 0.122, 0.8291, 0.8306], ["O", "4c", 0.1279, 0.9945, 0.0476], ["O", "4c", 0.1446, 0.1807, 0.837], ["O", "4c", 0.1546, 0.665, 0.0419], ["O", "4c", 0.1589, 0.8475, 0.4185], ["O", "4c", 0.1695, 0.6421, 0.6363], ["O", "4c", 0.1823, 0.3746, 0.6427], ["O", "4c", 0.1921, 0.5105, 0.2583]], "relaxed_in": "r²SCAN", "starting_structure": "a measured one from the Crystallography Open Database"}, "values": {"refractive_index_at_long_wavelengths": 1.91, "electronic_permittivity": 3.65, "refractive_index_at_589_nm": 1.96, "refractive_index_at_589_nm_by_polarisation": {"along a": 1.94, "along b": 1.94, "along c": 1.98}, "birefringence_at_long_wavelengths": 0.032, "birefringence_at_589_nm": 0.035, "abbe_number": 29, "onset_of_direct_absorption_at_1_per_μm_eV": 5.19, "onset_above_band_gap_eV": 0.15, "onset_of_direct_absorption_at_10_per_μm_eV": 5.57, "direct_absorption_at_589_nm_per_μm": 0, "efficiency_of_an_ideal_solar_cell_0.5_μm_thick_by_direct_absorption_percent": 0.0}, "measured": ["Measured on Y2(MoO4)3 (phase not stated): refractive index 2.031 (at 589 nm).", "Measured on Y2(MoO4)3 (phase not stated): refractive index 2.03 (at 589 nm, in the basal plane).", "Measured on Y2(MoO4)3 (phase not stated): refractive index 2.031 (at 589 nm, along c).", "Measured on Y2(MoO4)3 (tetragonal, P-421m): refractive index 2.043 (at 533 nm, along c)."], "ground_state": {"method": "r²SCAN", "program": "dft", "energy_above_hull_meV_per_atom": 7, "magnetic_order": "none"}, "notes_on_the_results": {"notes": ["Every transition is moved up by 1.05 eV, which makes the least direct gap 5.05 eV, as in HSE06. That is also its band gap, to within 0.02 eV.", "The transition across r²SCAN's least direct gap, at Γ, is forbidden or nearly so: its Kane energy 2|p|²/m is under 0.01 eV. The first transition at that point whose mean Kane energy is 1 eV or more lies 0.77 eV higher.", "The polarisations' onsets lie close together: their spread, from where one reaches 1 per μm to where all do, is 0.08 eV.", "Up to 12 eV, the mean ε₂, smoothed, has peaks of 7.3 at 6.2 eV, 4.3 at 8.2 eV and 4.7 at 9.7 eV.", "The remaining notes are on the crystal's structure and ground state.", "The crystal lies 7 meV per atom above another structure of this formula, one built by analogy with a form of Sm₂Mo₃O₁₂, in space group C2/c."]}, "run_times": {"this_property": ["HSE06 single point with band energies (68 atoms, 4 k-points, bands at 5 k-points): 1.7 min on 32 vCPUs (Intel Xeon).", "r²SCAN single point with independent-particle optics, 2 runs (68 atoms, 3×3×3 k-mesh): 80 s (1 k-point for the optics, 225 empty bands) and 28 min (328 empty bands) on 16 vCPUs (AMD EPYC).", "Together these used 8.7 vCPU-hours."]}}